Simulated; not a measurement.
{"formula": "Hf2V2C3", "space_group": "C2/m", "property": "Bader charges", "method": {"name": "r²SCAN, with Bader's analysis of the density", "program": "our DFT code", "known_error": "In our tests on over 100 crystals, our DFT code's and VASP's mean charges of an element differed by 0.01 e in the median, and by about 0.3 e at most, in perchlorates, where our DFT code's match a calculation with all the electrons."}, "notes": ["Sites are numbered by element in the order of the structure's list, and are given only where an element's atoms differ by 0.05 e or more.", "A Bader charge is not an oxidation state: in a salt it's usually smaller, and in an alloy it also counts how the atoms share the space.", "Our own script averages the atoms' charges, and gives any maximum of the density on a bond between two like atoms of a non-metal or metalloid to those atoms.", "Electrons between the atoms, as in an electride, count as an atom's unless the density has a maximum there.", "The values leave out spin–orbit coupling."], "structure": {"cell": {"a": 10.707, "b": 3.151, "c": 5.257, "beta": 107.67}, "sites": [["Hf", "4i", 0.3868, 0, 0.1573], ["V", "4i", 0.1496, 0, 0.3433], ["C", "2a", 0, 0, 0], ["C", "4i", 0.2475, 0, 0.7393]], "relaxed_in": "r²SCAN", "starting_structure": "a calculated one, made by putting other elements into a structure from the Materials Project or the Crystallography Open Database and relaxing it with the learned potential PET-OMat"}, "values": {"mean_charges_e": {"Hf": 1.79, "V": 1.2, "C": -1.99}, "charges_of_unlike_sites_e": {"C1": -2.07, "C2": -1.95}, "mean_basin_volumes_Å3": {"Hf": 12.9, "V": 10.5, "C": 12.6}}, "ground_state": {"method": "r²SCAN", "program": "our DFT code", "energy_above_hull_meV_per_atom": 25, "magnetic_order": "none"}, "run_times": {"this_property": ["Our DFT code, r²SCAN single point with Bader charges (7 atoms, 1,024 k-points): 26 s on 4 vCPUs (AMD EPYC)."]}}